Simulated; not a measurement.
{"step": "Al(CH3CH(CH2)CH3)3Br* + TiBr3* → Al(CH3CH(CH2)CH3)2Br* + Ti(CH3CH(CH2)CH3)Br3*", "abbreviations": {"CH3CH(CH2)CH3": "isobutyl, C4H9"}, "face": "γ-TiAl(110)", "about": "Part of a network of reactions for the thermal atomic layer deposition of TiAl on itself. The slab was cut from the crystal at rev-vdW-DF2's lattice (a = 2.808, c = 4.064 Å), and is 8.4 Å thick, with its lowest 57% of atoms held and Al outermost. Its indices are those of the usual four-atom cell, whose a is √2 times that one. In rev-vdW-DF2 it had the lowest surface energy, by only 1 to 3%, of 8 endings of 5 low-index faces that aren't polar, each in its smallest cell, at chemical potentials midway between those of the film's equilibria with its two neighbouring solids. In rev-vdW-DF2's tests of this slab with Cl, CO and an adatom, a finer k-mesh than the energies' moved an energy of adsorption by up to 0.02 eV (1.3%), a wider cell (where the site was the same) by 0.02 eV (1.4%), and more held layers by 0.09 eV (6.0%), where the percentages are of those energies' mean size. The film is taken to be this form of the crystal, though it may grow in another, or be amorphous. The clean slab has no moment in rev-vdW-DF2, but r²SCAN+rVV10 has a magnetic state that is 5 meV an atom lower, which isn't used.", "method": "Plane-wave PAW DFT in our DFT code. rev-vdW-DF2 made the structures and vibrations, from starts that learned potentials proposed, and r²SCAN+rVV10, optB88-vdW and RPBE are single points on those structures. optB88-vdW is close kin to rev-vdW-DF2, so their agreement shows little, and RPBE has no dispersion, so it binds large fragments too weakly. A star marks what is adsorbed. Each fragment is alone in its cell on a clean face, where a film that grows is crowded and rough. Energies are electronic, with no zero-point energy unless they say so. The slab is Al64Ti48, with its lowest 64 atoms held, in a cell of 1.83 nm² by 30 Å, with a dipole correction. Its k-mesh is 2×2 shifted for structures and 2×2 shifted for energies, which are extrapolated from a Gaussian smearing of 0.2 eV. Each energy had a search for lower electronic states. rev-vdW-DF2's also tested for a magnet, and the other methods have spin only where it found one. Wavenumbers are with the slab held still, so by the reduced mass the stretch of a bond to one of its atoms is too low, by up to about half where that atom is much the lighter. Reactants and products are each at their lowest found, and apart, from runs that aren't among those timed here. Atoms count as bonded within 1.22 times the sum of their covalent radii plus 0.1 Å, and hollows of different stacking aren't told apart.", "search": "The learned potential PET-MAD began 18 scans and 40 guesses with the bonds half made, and refined the lowest, which it also tried at 24 other places. Another learned potential climbed from 32 copies of the lowest tops. DFT tried 4 of the lowest paths, and a lower one may exist. Moves between sites and conformers are taken to be faster than the step. One calculator jumped between all these structures, which is the likely cause of any warning on its trajectory's energy.", "known_errors": ["Against 15 barriers of small molecules on Ru, Rh, Ir and NiAl, derived from measurements (three are those of functionals that match molecular beams, one of them RPBE), the mean absolute error was 0.41 eV (46% of the mean size) in rev-vdW-DF2, 0.50 (55%) in r²SCAN+rVV10, 0.35 (39%) in optB88-vdW and 0.16 (18%) in RPBE. On average rev-vdW-DF2 put the 7 from the gas 0.56 eV (77%) too low, the 5 splittings on the surface 0.29 eV (31%) too low and the 3 recombinations 0.28 eV (22%) too high. In rev-vdW-DF2, 29 differences between them of over 0.2 eV (0.87 on average) were 58% off, and 86% had the right sign. So rev-vdW-DF2 missed our pass mark (0.2 eV and 25%, with differences under 50% off and 85% right in sign). RPBE met it. Trends between faces are barely tested. No measured case had a halogen, a precursor or a large ligand, or was on Mo or a silicide.", "In all 26 whole reactions that were checked against tabulated enthalpies (of metal halides, carbonyls and RuO₄), all four methods put the way from the gaseous precursor to the film too far uphill, by a mean 1.6 to 1.9 eV a molecule (47% to 57% of the mean size). Their spread doesn't show this error, and how it's shared among the steps is unknown.", "A random 162 steps were searched again on PET-MAD alone, about three times as hard and from another seed. In rev-vdW-DF2 its top was over 0.1 eV lower (about 14% of a typical barrier) in 24, and that much higher in 11. Only 10 of the lower ones were converged saddles that lead to the products, and those were at most 0.5 eV lower.", "As a test of the program alone, VASP made r²SCAN+rVV10 single points on the same structures for 1099 steps of smaller fragments without spin. Its barriers differed from our DFT code's by a mean 0.004 eV (0.6% of their mean size), and by at most 0.03."], "outcome": "The top is a saddle that was converged on DFT's forces, with a negative curvature along its mode. DFT relaxations from its two sides gave the structures before and after it. Those could stop at 0.05 eV/Å, so either may be a shelf and no true minimum.", "top_above_the_reactants_eV": {"rev-vdW-DF2": 0.72, "r²SCAN+rVV10": 0.77, "optB88-vdW": 0.71, "RPBE": 1.19, "range": "0.48 eV, 57% of their mean size (0.06 eV without RPBE)"}, "reaction_energy_eV": {"rev-vdW-DF2": -0.54, "r²SCAN+rVV10": -0.69, "optB88-vdW": -0.37, "RPBE": 0.03, "range": "0.72 eV, 177% of their mean size (0.32 eV without RPBE)", "signs": "too near zero to tell"}, "rates": {"about": "By transition-state theory, at kT/h over the highest in free energy of the top and the two sides, with no tunnelling, diffusion or count of equivalent paths. Where two fragments meet, a constant is per site, and is to be multiplied by both coverages. The adsorbate's atoms vibrate harmonically on a rigid slab, with imaginary modes and those under 50 cm⁻¹ raised to that, which understates the entropy of what is loosely bound.", "°C": [200, 300, 400], "forward": {"rev-vdW-DF2_zero_point_change_to_the_top_eV": 0.02, "rev-vdW-DF2_prefactor_over_the_top_at_300_°C_per_s": "9.0e+11", "log10_rate_constant_per_s": {"rev-vdW-DF2": [4.0, 5.4, 6.4], "r²SCAN+rVV10": [3.6, 5.0, 6.1], "optB88-vdW": [4.2, 5.6, 6.5], "RPBE": [-0.9, 1.3, 2.9], "range": [5.1, 4.3, 3.6], "range_without_RPBE": [0.6, 0.6, 0.4]}}, "backward": {"rev-vdW-DF2_zero_point_change_to_the_top_eV": 0.0, "rev-vdW-DF2_prefactor_over_the_top_at_300_°C_per_s": "1.8e+13", "log10_rate_constant_per_s": {"rev-vdW-DF2": [-0.2, 2.2, 3.9], "r²SCAN+rVV10": [-2.3, 0.5, 2.4], "optB88-vdW": [1.8, 3.8, 5.2], "RPBE": [0.8, 3.0, 4.6], "range": [4.1, 3.3, 2.8], "range_without_RPBE": [4.1, 3.3, 2.8]}}}, "in_rev-vdW-DF2": {"apart": {"Al(CH3CH(CH2)CH3)3Br*": "Br to 1 Al", "TiBr3*": "Ti to 4 Al and 1 Ti; Br to 1 Al (×3)", "Al(CH3CH(CH2)CH3)2Br*": "Al to 3 Al and 1 Ti; Br to 1 Al; C to 1 Al", "Ti(CH3CH(CH2)CH3)Br3*": "Ti to 4 Al and 1 Ti; Br to 1 Al (×3); C to 1 Al"}, "along_the_path": {"before": {"eV_against_the_top_on_the_structures_mesh": -0.57, "parting_Al1–C3_Å": 2.01, "forming_C3–Ti42_Å": 4.54, "bonded": "Br to 1 Al (×4); Ti to 4 Al and 1 Ti"}, "top": {"eV_against_the_top_on_the_structures_mesh": 0.0, "parting_Al1–C3_Å": 3.02, "forming_C3–Ti42_Å": 3.27, "bonded": "Br to 1 Al (×4); C to 1 Al; Ti to 4 Al and 1 Ti"}, "after": {"eV_against_the_top_on_the_structures_mesh": -0.5, "parting_Al1–C3_Å": 5.2, "forming_C3–Ti42_Å": 2.39, "bonded": "C to 1 Al; Ti to 4 Al and 1 Ti; Br to 1 Al (×3)"}}, "at_the_top": {"bonds_to_the_slab_Å": {"Br2–Al(s)": [2.94], "C3–Al(s)": [2.15], "Ti42–Ti(s)": [2.68], "Ti42–Al(s)": [2.87, 2.92, 2.94, 2.95], "Br43–Al(s)": [2.49], "Br44–Al(s)": [2.69], "Br45–Al(s)": [2.62]}, "own_bonds_Å": {"Al1–Br2": 2.36, "C3–C6": 1.55, "C6–C8": 1.53, "C6–C12": 1.53, "Al1–C16": 1.97, "C16–C19": 1.54, "C19–C21": 1.53, "C19–C25": 1.53, "Al1–C29": 1.97, "C29–C32": 1.54, "C32–C34": 1.53, "C32–C38": 1.53, "Ti42–Br43": 2.68, "Ti42–Br44": 2.52, "Ti42–Br45": 2.53}, "bader_charge_e": -1.83, "bader_charges_e": {"Al1": 2.17, "Br2": -0.8, "C3": -0.61, "C6": 0.07, "C8": 0.02, "C12": 0.02, "C16": -0.69, "C19": 0.09, "C21": 0.03, "C25": 0.03, "C29": -0.68, "C32": 0.08, "C34": 0.01, "C38": 0.01, "Ti42": 1.04, "Br43": -0.72, "Br44": -0.66, "Br45": -0.67}, "work_function_eV": {"clean": 4.27, "with_it": 4.21}, "d_band_centre_of_the_bonded_atoms_when_clean_eV": 1.13, "largest_move_of_a_slab_atom_Å": 0.46, "wavenumbers_cm-1": "51i 6 23 33 38 39 51 51 55 58 63 66 67 74 77 89 92 98 103 109 114 125 127 133 147 151 159 184 191 195 223 229 241 244 247 254 274 278 281 297 341 348 365 379 387 409 413 419 515 573 579 637 641 681 799 800 814 885 897 898 923 926 927 933 940 941 943 985 994 1000 1051 1061 1093 1141 1143 1146 1157 1158 1163 1187 1189 1279 1293 1300 1303 1306 1313 1331 1345 1348 1358 1360 1366 1372 1376 1384 1410 1424 1425 1429 1438 1438 1441 1443 1445 1451 1454 1455 2804 2856 2869 2873 2874 2895 2897 2909 2912 2916 2927 2931 2933 2938 2945 2967 2967 2975 2989 2994 2996 2996 3000 3001 3002 3009 3025", "structure_Å": "Al1 0.00 0.00 4.14; Br2 1.79 0.79 2.82; C3 -1.77 1.83 2.51; H4 -1.12 2.49 3.12; H5 -1.23 0.86 2.39; C6 -3.16 1.63 3.15; H7 -3.91 2.15 2.52; C8 -3.25 2.21 4.57; H9 -2.90 3.25 4.61; H10 -4.28 2.19 4.94; H11 -2.63 1.63 5.26; C12 -3.59 0.16 3.22; H13 -3.38 -0.37 2.27; H14 -3.05 -0.38 4.01; H15 -4.67 0.07 3.43; C16 0.08 0.61 6.01; H17 -0.94 0.68 6.44; H18 0.52 -0.28 6.49; C19 0.89 1.85 6.40; H20 1.85 1.84 5.84; C21 0.16 3.14 6.03; H22 0.76 4.03 6.28; H23 -0.07 3.19 4.96; H24 -0.79 3.22 6.58; C25 1.23 1.84 7.89; H26 1.84 2.72 8.17; H27 1.80 0.94 8.17; H28 0.31 1.86 8.50; C29 -0.75 -1.75 3.63; H30 -1.52 -1.98 4.39; H31 -1.29 -1.70 2.66; C32 0.25 -2.93 3.60; H33 0.86 -2.83 2.67; C34 -0.50 -4.26 3.54; H35 -1.20 -4.30 2.69; H36 0.19 -5.11 3.45; H37 -1.09 -4.40 4.46; C38 1.21 -2.90 4.79; H39 1.84 -2.00 4.79; H40 1.89 -3.77 4.77; H41 0.65 -2.94 5.74; Ti42 -1.45 4.94 1.53; Br43 -1.33 7.40 2.58; Br44 0.84 4.65 2.53; Br45 -3.79 4.91 2.52; Al(s) 0.82 0.71 0.05; Al(s) -1.63 2.21 0.40; Ti(s) -1.45 4.82 -1.15; Al(s) -3.82 3.98 0.08; Al(s) -1.29 7.42 0.10; Al(s) 0.95 5.71 0.06"}}, "notes": ["Whatever has over nine atoms other than H is in a wider cell than the rest. Each energy is taken against its own cell's clean slab."], "doubts": ["Some of these results are doubtful; see the notes after them."], "notes_on_the_results": {"doubts": ["TiBr3* has a moment, but r²SCAN+rVV10 would make the whole slab a magnet. So that method ran without spin, and its energy includes rev-vdW-DF2's change with spin, of -0.00 eV.", "TiBr3* has a moment in RPBE that differs from rev-vdW-DF2's by over 2 μB, so that energy may include the slab's own magnetism."]}, "run_times": ["a search for a fragment's poses with the learned potential PET-MAD (153 atoms): 2,781 s on 16 vCPUs (Intel Xeon).", "a search for a step's saddles with the learned potential PET-MAD (157 atoms): 3,543 s on 16 vCPUs (Intel Xeon).", "rev-vdW-DF2 search for a saddle and its ends in our DFT code, with the learned potential PET-MAD choosing the steps, 2 runs (157 atoms): 2,873 to 3,618 s each on 16 vCPUs (AMD EPYC, Intel Xeon).", "rev-vdW-DF2 relaxation of a slab in our DFT code (112 atoms): 58 s on 16 vCPUs (AMD EPYC).", "rev-vdW-DF2 single point on a slab in our DFT code, with a search for lower electronic states, 3 runs (112 to 157 atoms): 33 to 652 s each on 16 vCPUs (AMD EPYC).", "r²SCAN+rVV10 single point on a slab in our DFT code, with a search for lower electronic states, 2 runs (112 to 157 atoms): 129 to 537 s each on 16 vCPUs (AMD EPYC, Intel Xeon).", "optB88-vdW single point on a slab in our DFT code, with a search for lower electronic states, 2 runs (112 to 157 atoms): 51 to 147 s each on 16 vCPUs (AMD EPYC, Intel Xeon).", "RPBE single point on a slab in our DFT code, with a search for lower electronic states, 2 runs (112 to 157 atoms): 64 to 94 s each on 16 vCPUs (Intel Xeon).", "searches for saddles and their ends with a learned potential, and not DFT (157 atoms): 37 s on one shared H100.", "rev-vdW-DF2 force constants of an adsorbate by finite differences in our DFT code, 8 runs (157 atoms): 950 to 1,729 s each on 16 vCPUs (AMD EPYC, Intel Xeon)."]}